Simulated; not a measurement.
{"formula": "BaYb2CuO5", "space_group": "Pnma", "property": "a calculation that gave no result", "of": {"calculation": "magnetocrystalline anisotropy", "settings": {"functional": "r2SCAN", "self-consistent": true}}, "method": {"name": "magnetocrystalline anisotropy, for the crystal as relaxed in r²SCAN+U (U = 3 eV on Cu)", "program": "dft"}, "notes": ["The remaining notes are on the crystal's structure and ground state.", "r²SCAN binds trivalent Yb too weakly, by about 0.6 eV for each Yb atom beyond its usual error, and divalent YbCl₂ by 0.4, in our tests against measurement. It also puts Yb's filled 4f levels too high, which narrows the gap of a compound of divalent Yb or closes it.", "Beside the open 4f shell of trivalent Ce, Eu or Yb, the gap in r²SCAN+U usually opens at the 4f levels, and was 4 to 8 times too narrow in our tests on five oxides.", "r²SCAN+U can choose the wrong magnetic order, or give one to a crystal that really has none."], "structure": {"cell": {"a": 12.041, "b": 5.602, "c": 7.069}, "sites": [["Ba", "4c", 0.0961, 0.25, 0.0703], ["Yb", "4c", 0.2126, 0.25, 0.6165], ["Yb", "4c", 0.4263, 0.25, 0.8971], ["Cu", "4c", 0.34, 0.25, 0.2852], ["O", "4c", 0.3992, 0.25, 0.5844], ["O", "8d", 0.0679, 0.5049, 0.6626], ["O", "8d", 0.228, 0.0026, 0.359]], "relaxed_in": "r²SCAN+U (U = 3 eV on Cu)", "starting_structure": "a measured one from the Crystallography Open Database"}, "ground_state": {"method": "r²SCAN+U", "program": "dft", "energy_above_hull_meV_per_atom": 0, "magnetic_order": "antiferromagnetic"}, "notes_on_the_results": {"notes": ["The anisotropy is not settled, since in r²SCAN the spins don't keep the calculated order.", "The remaining notes are on the crystal's structure and ground state.", "One compound that might be among its lowest competing phases, Ba₄YbCu₃O₉ (from the Materials Project, space group Pm-3n, with 34 atoms in its primitive cell), went uncalculated, so the energy above the hull may be too low."]}, "run_times": {"this_calculation": ["r²SCAN single point with force-theorem magnetic anisotropy, stopped by an error (72 atoms, 20 k-points, spin-polarised): 11 min on 16 vCPUs (AMD EPYC).", "r²SCAN single point (72 atoms, 20 k-points, spin-polarised): 8.7 min on 16 vCPUs (Intel Xeon).", "Together these used 5.2 vCPU-hours."]}}